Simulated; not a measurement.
{"material": "amorphous SiO₂/largely crystalline HfO₂ with an oxide layer of 50% In and 50% Mo", "family": "dipole layers between amorphous silica and largely crystalline hafnia", "design": {"dopant": "Mo", "codopant": "In", "share": 50}, "added_cations_1e14_per_cm2": {"In": 3.63, "Mo": 3.63}, "method": "Learned potentials made this structure. NEP89 quenched the two films, and PET-MAD relaxed them, and then, with every mass set to 25 u, melted the middle of the stack at 5000 K, held it at 3200 K for 4.5 ps, cooled it to 1400 K in 9 ps and then to 100 K, and relaxed it. r²SCAN at 500 eV (PAW, Γ point, dipole correction) then relaxed it for up to 12 steps, towards 0.12 eV/Å. Atoms tagged 0 stayed where the potentials put them, and those tagged 2 moved as one body. The undoped stacks' and crystalline oxides' values were calculated beforehand in the DFT code, with the same PAW files. A threshold shift is the vacuum step of a blank, which is the same stack with a layer of HfO₂, less this stack's.", "check_against_measurements": "This method missed its check: for six elements, differences between mean shifts were 0.32 V off, where 0.25 was allowed and predicting no change gives 0.44. That supports a large change's direction, and not its size. The other quantities are unchecked. No measured shift was compared for In. No measured shift was compared for Mo.", "limits": "There is no silicon channel, gate metal or fixed charge, and the layer was put at the interface by hand. The potentials have no explicit long-range electrostatics. PET-MAD's energies favour large dipoles more than r²SCAN's do, so it probably exaggerates differences between layers. The slab's free faces can set its gap. The melt's height is fixed by an assumed volume for each oxide, which the added thickness mostly repeats.", "note": "This is one small glass. Its step scatters from glass to glass by 0.6 to 1.2 V, depending on the layer, so only the mean of many is a prediction. A state's shares are as the DFT code divides it among the atoms, and another division would give other shares.", "zero_of_the_shifts": "The blank only adds HfO₂ to HfO₂, which should shift nothing, yet its vacuum step lies 0.26 ± 0.05 V from that of the stack with no layer, for an unknown cause. So the zero of these shifts is unsure by about that much, and those from the blank were mostly more negative than the measured ones. This layer's mean shift is negative from the blank and positive from the stack with no layer, so the calculation doesn't show which way it moves a threshold.", "threshold_shift_of_all_cells_V": {"mean": -0.236, "standard_error": 0.079, "cells": 126, "mean_from_the_stack_with_no_layer": 0.022}, "r2SCAN": {"vacuum_step_hafnia_less_silica_eV": -2.146, "slab_gap_eV": 3.264, "highest_filled_state_shares": {"O": 0.95, "Si": 0.0, "Hf": 0.04, "Mo": 0.0, "In": 0.0}, "lowest_empty_state_shares": {"O": 0.38, "Si": 0.0, "Hf": 0.05, "Mo": 0.55, "In": 0.02}, "threshold_shift_V": 0.355, "largest_force_left_eV_per_angstrom": 0.108, "dopants": {"In": {"effective_coordination_number": 4.58, "oxygen_bond_angstrom": 2.097, "share_of_its_oxygens_on_Si": 0.11, "share_of_its_oxygens_on_Hf": 0.58}, "Mo": {"effective_coordination_number": 4.17, "oxygen_bond_angstrom": 1.792, "share_of_its_oxygens_on_Si": 0.0, "share_of_its_oxygens_on_Hf": 0.61}}, "Si_O_Si_bridges": 47, "oxygens_on_one_Si": 2, "O_O_bonds": 0}, "structure_from_the_learned_potentials": {"cell_angstrom": [10.5, 10.5, 30.0], "elements": "O O Si O Si O Si O O O O Si O Si O O Si O O O O O O Si O O O O Si O O O Si Si Si O O Si O O Si O Si O O Si Si O O Si O Si Si O Si Si O O O O O O O O O O O Si O O Si Si Hf O O Hf O Hf Hf O O O O O O Hf O Hf O O O O O Hf Hf O Hf Hf O O Hf Hf O O Hf Hf Hf O O Hf O Hf O O O O O O Hf Hf O O O Hf O Hf O O O O O O O O O O O O Hf O O O Hf Hf O O Mo In O O Mo O O O O O O O In Mo In O O In O O O O Mo O", "tags": "11100011000100101010111111001111011110100100110001010000101110011011010122222211221222221121222212211121121121211122221212121121112111112112112111111111111111111111111111", "positions_angstrom": [[7.003, 2.649, 10.436], [3.397, 5.685, 9.973], [0.072, 5.614, 11.993], [10.055, 2.446, 9.051], [4.059, 4.326, 6.101], [10.076, 6.903, 7.893], [2.464, 6.689, 10.81], [8.078, 1.309, 12.464], [9.13, 8.247, 6.014], [6.52, 6.773, 7.856], [8.006, 0.011, 5.946], [4.432, 8.817, 10.667], [5.602, 4.932, 6.035], [1.937, 6.441, 5.793], [1.393, 7.396, 9.808], [5.473, 0.71, 6.683], [6.557, 5.343, 12.167], [7.048, 4.171, 8.088], [7.482, 6.672, 12.346], [9.766, 10.467, 7.799], [8.99, 0.353, 10.229], [5.634, 7.981, 10.041], [3.766, 9.54, 9.363], [3.106, 0.52, 9.395], [4.777, 3.566, 9.469], [9.896, 7.042, 11.63], [3.003, 5.303, 5.255], [2.064, 6.485, 7.418], [9.008, 0.123, 11.82], [7.164, 3.895, 12.712], [1.945, 3.59, 9.416], [6.135, 7.17, 16.088], [3.913, 1.186, 6.527], [8.428, 7.667, 11.46], [6.355, 3.878, 9.571], [4.885, 9.893, 11.801], [1.682, 5.913, 11.985], [9.46, 9.825, 6.309], [6.46, 5.183, 10.544], [7.665, 1.368, 8.141], [1.809, 9.397, 6.05], [8.1, 7.761, 9.86], [6.841, 5.403, 7.032], [6.835, 9.361, 8.059], [8.376, 9.16, 12.112], [0.507, 3.267, 10.115], [6.793, 7.977, 8.915], [0.389, 10.054, 5.525], [3.007, 0.001, 5.818], [4.295, 0.91, 11.917], [3.948, 2.685, 5.809], [3.378, 4.306, 9.143], [1.074, 7.456, 8.253], [0.328, 6.162, 5.488], [9.141, 1.09, 8.815], [9.542, 6.713, 6.366], [2.76, 0.864, 12.559], [3.537, 4.511, 7.582], [4.026, 1.394, 10.4], [5.455, 1.855, 12.544], [10.279, 4.591, 10.726], [3.166, 1.264, 7.973], [1.465, 8.93, 7.613], [0.852, 2.413, 11.437], [3.392, 7.849, 11.425], [2.218, 7.992, 5.288], [0.084, 0.098, 12.304], [6.944, 2.41, 12.062], [8.254, 5.712, 6.253], [1.67, 0.359, 10.149], [6.946, 0.243, 7.189], [1.356, 0.905, 11.674], [9.822, 8.742, 24.308], [2.818, 2.245, 22.739], [8.067, 4.649, 24.734], [8.07, 0.834, 23.219], [9.816, 2.247, 22.736], [4.569, 0.834, 23.222], [6.244, 7.037, 20.518], [4.877, 1.016, 21.0], [2.818, 7.492, 22.722], [1.07, 9.886, 24.74], [8.083, 0.793, 21.177], [8.073, 9.891, 24.74], [9.82, 4.965, 22.92], [6.32, 8.743, 24.312], [6.318, 10.219, 22.93], [1.072, 6.08, 23.202], [2.905, 7.18, 19.374], [7.841, 3.618, 20.822], [4.566, 9.89, 24.745], [1.032, 6.123, 21.093], [9.825, 7.493, 22.72], [2.82, 3.498, 24.321], [6.319, 3.501, 24.316], [8.068, 2.205, 24.692], [2.777, 5.162, 20.385], [9.818, 3.499, 24.318], [9.821, 10.219, 22.924], [3.286, 6.669, 15.86], [2.196, 6.726, 17.388], [9.776, 7.263, 20.543], [4.571, 2.203, 24.696], [3.93, 3.492, 20.624], [6.48, 10.189, 20.415], [1.07, 0.834, 23.218], [9.685, 3.12, 20.732], [9.638, 1.754, 19.332], [1.07, 7.444, 24.678], [9.796, 10.37, 20.277], [1.07, 4.643, 24.736], [10.356, 9.392, 16.525], [2.615, 4.903, 18.41], [1.76, 3.019, 16.093], [6.32, 4.966, 22.914], [8.073, 7.45, 24.674], [6.315, 2.245, 22.735], [2.822, 4.963, 22.922], [2.865, 8.624, 20.667], [8.07, 6.083, 23.2], [2.959, 10.279, 19.62], [4.571, 4.647, 24.736], [1.55, 8.665, 17.4], [2.82, 8.741, 24.31], [1.377, 3.509, 20.334], [8.409, 1.348, 17.591], [1.066, 2.2, 24.693], [4.955, 8.734, 20.836], [0.667, 8.812, 20.524], [6.866, 0.652, 18.798], [6.322, 7.496, 22.722], [1.4, 0.23, 15.86], [4.607, 6.018, 21.079], [9.946, 2.78, 16.893], [4.474, 9.251, 17.069], [9.896, 4.432, 19.127], [4.573, 7.45, 24.674], [0.14, 2.311, 13.965], [2.719, 1.802, 20.391], [2.82, 10.218, 22.927], [6.648, 5.699, 18.932], [0.954, 0.964, 21.136], [4.57, 6.082, 23.201], [1.032, 3.646, 18.036], [2.114, 1.901, 18.459], [7.812, 3.382, 18.138], [0.49, 1.886, 15.541], [5.945, 2.946, 20.61], [9.436, 0.629, 15.9], [8.287, 5.412, 16.495], [5.32, 2.565, 16.766], [9.21, 6.744, 18.714], [5.24, 2.864, 18.487], [9.864, 7.915, 15.443], [8.368, 8.874, 20.606], [7.282, 9.702, 16.473], [5.199, 5.622, 12.985], [8.04, 6.308, 21.149], [2.804, 0.038, 17.493], [6.115, 8.615, 17.103], [4.86, 5.897, 14.919], [4.098, 1.356, 16.398], [9.532, 10.02, 18.277], [9.931, 5.922, 15.239], [6.883, 1.903, 16.249], [5.025, 4.061, 15.859], [6.468, 8.367, 18.893], [0.713, 5.486, 16.837], [8.224, 5.124, 18.231], [10.112, 5.093, 13.437]]}, "structure_after_r2SCAN": {"cell_angstrom": [10.5, 10.5, 30.0], "elements": "O O Si O Si O Si O O O O Si O Si O O Si O O O O O O Si O O O O Si O O O Si Si Si O O Si O O Si O Si O O Si Si O O Si O Si Si O Si Si O O O O O O O O O O O Si O O Si Si Hf O O Hf O Hf Hf O O O O O O Hf O Hf O O O O O Hf Hf O Hf Hf O O Hf Hf O O Hf Hf Hf O O Hf O Hf O O O O O O Hf Hf O O O Hf O Hf O O O O O O O O O O O O Hf O O O Hf Hf O O Mo In O O Mo O O O O O O O In Mo In O O In O O O O Mo O", "tags": "11100011000100101010111111001111011110100100110001010000101110011011010122222211221222221121222212211121121121211122221212121121112111112112112111111111111111111111111111", "positions_angstrom": [[6.997, 2.637, 10.432], [3.402, 5.698, 9.957], [0.077, 5.609, 11.914], [10.055, 2.446, 9.051], [4.059, 4.326, 6.101], [10.076, 6.903, 7.893], [2.472, 6.696, 10.801], [8.068, 1.308, 12.458], [9.13, 8.247, 6.014], [6.52, 6.773, 7.856], [8.006, 0.011, 5.946], [4.434, 8.816, 10.669], [5.602, 4.932, 6.035], [1.937, 6.441, 5.793], [1.397, 7.403, 9.808], [5.473, 0.71, 6.683], [6.577, 5.344, 12.112], [7.048, 4.171, 8.088], [7.492, 6.671, 12.339], [9.766, 10.467, 7.799], [8.978, 0.35, 10.223], [5.637, 7.983, 10.046], [3.768, 9.541, 9.368], [3.11, 0.519, 9.39], [4.784, 3.574, 9.484], [9.906, 7.051, 11.613], [3.003, 5.303, 5.255], [2.064, 6.485, 7.418], [9.001, 0.125, 11.81], [7.157, 3.901, 12.7], [1.969, 3.575, 9.397], [6.102, 7.081, 15.898], [3.913, 1.186, 6.527], [8.435, 7.673, 11.454], [6.365, 3.87, 9.559], [4.875, 9.903, 11.799], [1.686, 5.905, 11.963], [9.46, 9.825, 6.309], [6.526, 5.187, 10.498], [7.665, 1.368, 8.141], [1.809, 9.397, 6.05], [8.102, 7.772, 9.859], [6.841, 5.403, 7.032], [6.835, 9.361, 8.059], [8.382, 9.16, 12.118], [0.524, 3.275, 10.078], [6.793, 7.977, 8.915], [0.389, 10.054, 5.525], [3.007, 0.001, 5.818], [4.288, 0.92, 11.913], [3.948, 2.685, 5.809], [3.39, 4.312, 9.142], [1.074, 7.456, 8.253], [0.328, 6.162, 5.488], [9.141, 1.09, 8.815], [9.542, 6.713, 6.366], [2.748, 0.885, 12.543], [3.537, 4.511, 7.582], [4.027, 1.396, 10.395], [5.446, 1.866, 12.544], [10.301, 4.624, 10.624], [3.166, 1.264, 7.973], [1.465, 8.93, 7.613], [0.86, 2.435, 11.412], [3.393, 7.851, 11.433], [2.218, 7.992, 5.288], [0.084, 0.105, 12.274], [6.937, 2.411, 12.056], [8.254, 5.712, 6.253], [1.668, 0.37, 10.132], [6.946, 0.243, 7.189], [1.35, 0.922, 11.647], [9.726, 8.512, 24.086], [2.722, 2.015, 22.517], [7.971, 4.419, 24.512], [7.975, 0.605, 22.997], [9.72, 2.017, 22.514], [4.473, 0.605, 23.0], [6.142, 6.834, 20.304], [4.773, 0.802, 20.783], [2.723, 7.263, 22.501], [0.974, 9.657, 24.518], [7.974, 0.567, 20.973], [7.977, 9.661, 24.518], [9.724, 4.735, 22.698], [6.225, 8.514, 24.09], [6.223, 9.99, 22.708], [0.976, 5.85, 22.98], [2.82, 7.016, 19.18], [7.718, 3.43, 20.661], [4.471, 9.66, 24.523], [0.931, 5.907, 20.876], [9.729, 7.263, 22.498], [2.725, 3.268, 24.099], [6.224, 3.271, 24.094], [7.972, 1.975, 24.47], [2.696, 4.964, 20.18], [9.722, 3.269, 24.096], [9.726, 9.989, 22.702], [3.229, 6.552, 15.724], [2.097, 6.584, 17.216], [9.685, 7.051, 20.314], [4.476, 1.973, 24.474], [3.84, 3.286, 20.417], [6.387, 9.978, 20.203], [0.974, 0.604, 22.996], [9.569, 2.984, 20.546], [9.522, 1.593, 19.186], [0.974, 7.214, 24.456], [9.711, 10.179, 20.063], [0.974, 4.413, 24.514], [10.273, 9.271, 16.299], [2.526, 4.742, 18.215], [1.652, 2.919, 15.925], [6.224, 4.736, 22.692], [7.977, 7.221, 24.452], [6.219, 2.016, 22.514], [2.726, 4.733, 22.7], [2.77, 8.466, 20.455], [7.975, 5.854, 22.978], [2.879, 10.091, 19.368], [4.476, 4.417, 24.514], [1.464, 8.529, 17.169], [2.724, 8.512, 24.088], [1.285, 3.315, 20.108], [8.317, 1.203, 17.394], [0.97, 1.97, 24.471], [4.849, 8.53, 20.652], [0.568, 8.603, 20.298], [6.781, 0.498, 18.626], [6.226, 7.266, 22.5], [1.314, 0.107, 15.606], [4.524, 5.804, 20.864], [9.859, 2.631, 16.757], [4.455, 9.201, 16.847], [9.774, 4.304, 18.969], [4.478, 7.22, 24.452], [0.017, 2.281, 13.824], [2.627, 1.596, 20.162], [2.724, 9.988, 22.705], [6.505, 5.53, 18.707], [0.891, 0.731, 20.923], [4.475, 5.852, 22.979], [0.932, 3.494, 17.858], [2.017, 1.724, 18.243], [7.714, 3.218, 17.974], [0.396, 1.771, 15.364], [5.855, 2.711, 20.358], [9.359, 0.524, 15.694], [8.149, 5.222, 16.291], [5.218, 2.432, 16.526], [9.069, 6.59, 18.472], [5.126, 2.647, 18.26], [9.734, 7.784, 15.27], [8.295, 8.672, 20.37], [7.296, 9.59, 16.354], [5.167, 5.614, 12.836], [7.949, 6.104, 20.926], [2.724, -0.091, 17.227], [6.074, 8.52, 16.912], [4.793, 5.815, 14.761], [3.989, 1.258, 16.089], [9.478, 9.884, 18.07], [9.812, 5.79, 15.099], [6.793, 1.761, 16.052], [4.973, 3.966, 15.672], [6.354, 8.212, 18.706], [0.6, 5.359, 16.687], [8.099, 4.972, 18.03], [10.081, 5.0, 13.304]]}, "run_times": ["melt and quench of 2 cells with the learned potential PET-MAD, 64 runs (170 atoms): 1,964 to 9,350 s each on 4 vCPUs (AMD EPYC, Intel Xeon).", "r²SCAN relaxation, 128 runs (170 atoms): 116 to 1,309 s each on 16 vCPUs (AMD EPYC, Intel Xeon).", "HSE06 single point, 4 runs (170 atoms): 805 to 995 s each on 16 vCPUs (Intel Xeon)."]}